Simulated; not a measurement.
{"material": "ZnO with Li on 8.33% of the cation sites and compensating vacancies on 4.17% of the O sites, stress-free", "series": ["ZnO with 2n Li on cation sites and n anion vacancies, in a cell of 48 formula units, stress-free: the number n changes"], "method": "Plane-wave PAW DFT in our DFT code, with static nuclei, in a neutral periodic cell of 48 formula units, Zn44Li4O46. Structures were searched with the learned potential PET-MAD, which also proposed the steps, and relaxed on r²SCAN+rVV10's forces at the k-point (¼, ¼, ¼). Values in r²SCAN, PBEsol and LDA are each relaxed again in that functional, on its own lattice, and HSE06's are single points on the r²SCAN+rVV10 structures. Energies, gaps and charges are taken on four k-points that include Γ, after a search for lower electronic states, which also tries spin in the main method, and in the others if the gap is narrow. A gap is between the last filled and the first empty level there, a defect's included. The smooth cutoff is centred at 570 eV, or 510 eV in HSE06. The cell's size and c/a are free, and it keeps its hexagonal or cubic shape. The cations are in one fixed quasi-random arrangement. Coordinations are Hoppe's effective ones, with their weighted bond lengths. PET-MAD tried each compensating vacancy or guest anion on each site in turn, separately in each stress-free phase. The layered structure is the wurtzite's own cell, relaxed with each column's mean buckling held at zero, so it needn't be a minimum. Rock salt and zinc blende have a quasi-random arrangement of their own. Two cells' levels are lined up by the mean electrostatic potential at their O atoms. There is no vibrational, surface or interface energy.", "known_errors": ["The checks against measurements give mean differences, for r²SCAN+rVV10 unless another method is named. Our marks were set beforehand. A value's is in brackets, and changes between compositions or stresses have to be within 50% of their size, with 80% going the right way.", "The lattice constant a, against AlScN and GaScN films: 0.8% off on 13 values (mark 1%); the changes are 31% off; 9 of 9 go the right way. This met our marks.", "The ratio c/a, against AlScN, AlBN, GaScN and ZnMgO films: 0.9% off on 20 values (mark 1.5%); the changes are 33% off; 12 of 12 go the right way. This met our marks.", "The HSE06 gap, against AlScN, AlBN, AlYN and ZnMgO films: 12% off on 13 values (mark 10%); the changes are 39% off; 7 of 8 go the right way. This missed our marks.", "The dopant's share past which rock salt is lower than wurtzite, against where it first appears in films: 33% off on 4 values (mark 25%). This missed our marks. It's 49% against 35 to 40% in AlScN, 37% against 58% in ZnMgO, and 19% against 30% in AlCrN.", "Other dopants weren't checked, nor the effects of vacancies or strain.", "VASP's r²SCAN+rVV10 differs by 1% on 7 energies (of 339 meV per formula unit on average).", "In undoped crystals, on 33 energies (of 350 meV per formula unit on average), the differences from the RPA are 3% for r²SCAN+rVV10, 5% for r²SCAN, 9% for PBEsol, 6% for LDA and 4% for HSE06.", "A doped cell's stress-free phases are searched twice, the second time harder. So a lower form may remain.", "Another quasi-random arrangement of the dopants changed 36 energies between phases by 5% on average, and 27 meV per formula unit at most."], "energy_over_the_wurtzite_phase_meV_per_formula_unit": {"layered hexagonal (held flat)": {"r²SCAN+rVV10": 75.1, "r²SCAN": 87.6, "PBEsol": 91.6, "LDA": 90.9, "HSE06": 102.8, "methods_agree_on_the_sign": "yes"}, "rock salt": {"r²SCAN+rVV10": 88.4, "r²SCAN": 139.4, "PBEsol": 154.7, "LDA": 141.1, "HSE06": 199.6, "methods_agree_on_the_sign": "yes"}, "zinc blende": {"r²SCAN+rVV10": 17.6, "r²SCAN": 18.2, "PBEsol": 14.5, "LDA": 13.7, "HSE06": 23.0, "methods_agree_on_the_sign": "yes"}}, "lowest_of_these": {"r²SCAN+rVV10": "wurtzite", "r²SCAN": "wurtzite", "PBEsol": "wurtzite", "LDA": "wurtzite", "HSE06": "wurtzite"}, "changes": {"from": "ZnO, stress-free", "the layered hexagonal (held flat) phase's energy over the wurtzite phase's, in meV per formula unit": {"r²SCAN+rVV10": -32.5, "r²SCAN": -31.2, "PBEsol": -30.1, "LDA": -33.5, "HSE06": -28.4, "methods_agree_on_the_sign": "yes"}, "the rock salt phase's energy over the wurtzite phase's, in meV per formula unit": {"r²SCAN+rVV10": -63.3, "r²SCAN": -66.5, "PBEsol": -69.5, "LDA": -75.6, "HSE06": -63.8, "methods_agree_on_the_sign": "yes"}, "the zinc blende phase's energy over the wurtzite phase's, in meV per formula unit": {"r²SCAN+rVV10": 0.2, "r²SCAN": 0.2, "PBEsol": 0.5, "LDA": 0.5, "HSE06": 0.1, "methods_agree_on_the_sign": "too close to tell"}, "the wurtzite phase's gap, in eV": {"r²SCAN+rVV10": -0.03, "r²SCAN": -0.01, "PBEsol": 0.06, "LDA": 0.03, "HSE06": -0.07, "methods_agree_on_the_sign": "no"}, "the wurtzite phase's last filled and first empty levels, in eV": {"HSE06": [-0.06, -0.13]}}, "phases": {"wurtzite": {"search": "PET-MAD relaxed 171 starts, of which 170 kept this phase, and r²SCAN+rVV10 refined 18.", "r²SCAN+rVV10": {"a_A": 3.228, "c_A": 5.203, "c_over_a": 1.612, "mean_u": 0.3785, "least_and_most_buckling_of_a_column_A": [0.42, 0.71], "volume_per_cation_site_A3": 23.47, "by_element": {"Zn": {"coordination": 3.9, "bond_A": 1.958, "bader_charge_e": 1.28}, "Li": {"coordination": 3.2, "bond_A": 1.888, "bader_charge_e": 0.89}, "O": {"coordination": 4.0, "bond_A": 1.953, "bader_charge_e": -1.3}}}, "r²SCAN": {"a_A": 3.239, "c_A": 5.219}, "PBEsol": {"a_A": 3.234, "c_A": 5.22}, "LDA": {"a_A": 3.19, "c_A": 5.16}, "gap_eV": {"r²SCAN+rVV10": 1.18, "r²SCAN": 1.25, "PBEsol": 0.78, "LDA": 0.84, "HSE06": 2.5}, "lowest_sites_found": [{"what": "anion vacancy", "bonded_sites": ["Li", "Li", "Zn", "Zn"], "nearest_dopant_A": 2.0, "nearest_vacancy_A": 4.5}, {"what": "anion vacancy", "bonded_sites": ["Li", "Zn", "Zn", "Zn"], "nearest_dopant_A": 2.0, "nearest_vacancy_A": 4.5}]}, "layered hexagonal (held flat)": {"r²SCAN+rVV10": {"a_A": 3.423, "c_A": 4.38, "c_over_a": 1.279, "mean_u": 0.5, "least_and_most_buckling_of_a_column_A": [0.0, 0.0], "volume_per_cation_site_A3": 22.23, "by_element": {"Zn": {"coordination": 4.3, "bond_A": 2.016, "bader_charge_e": 1.3}, "Li": {"coordination": 3.9, "bond_A": 1.979, "bader_charge_e": 0.89}, "O": {"coordination": 4.5, "bond_A": 2.014, "bader_charge_e": -1.32}}}, "r²SCAN": {"a_A": 3.431, "c_A": 4.405}, "PBEsol": {"a_A": 3.423, "c_A": 4.419}, "LDA": {"a_A": 3.383, "c_A": 4.352}, "gap_eV": {"r²SCAN+rVV10": 1.1, "r²SCAN": 1.17, "PBEsol": 0.71, "LDA": 0.77, "HSE06": 2.33}, "last_filled_and_first_empty_levels'_shifts_from_the_wurtzite_phase_eV": {"HSE06": [0.11, -0.05]}}, "rock salt": {"search": "PET-MAD relaxed 171 starts, of which 171 kept this phase, and r²SCAN+rVV10 refined 18.", "r²SCAN+rVV10": {"a_A": 4.246, "volume_per_cation_site_A3": 19.14, "by_element": {"Zn": {"coordination": 5.7, "bond_A": 2.105, "bader_charge_e": 1.32}, "Li": {"coordination": 5.7, "bond_A": 2.174, "bader_charge_e": 0.91}, "O": {"coordination": 5.8, "bond_A": 2.11, "bader_charge_e": -1.34}}}, "r²SCAN": {"a_A": 4.26}, "PBEsol": {"a_A": 4.257}, "LDA": {"a_A": 4.204}, "gap_eV": {"r²SCAN+rVV10": 1.23, "r²SCAN": 1.26, "PBEsol": 0.71, "LDA": 0.85, "HSE06": 2.36}, "last_filled_and_first_empty_levels'_shifts_from_the_wurtzite_phase_eV": {"HSE06": [0.09, -0.05]}, "lowest_sites_found": [{"what": "anion vacancy", "bonded_sites": ["Zn", "Zn", "Zn", "Zn", "Zn", "Zn"], "nearest_dopant_A": 4.7, "nearest_vacancy_A": 3.0}, {"what": "anion vacancy", "bonded_sites": ["Zn", "Zn", "Zn", "Zn", "Zn", "Zn"], "nearest_dopant_A": 3.7, "nearest_vacancy_A": 3.0}]}, "zinc blende": {"search": "PET-MAD relaxed 171 starts, of which 171 kept this phase, and r²SCAN+rVV10 refined 18.", "r²SCAN+rVV10": {"a_A": 4.544, "volume_per_cation_site_A3": 23.46, "by_element": {"Zn": {"coordination": 3.9, "bond_A": 1.957, "bader_charge_e": 1.27}, "Li": {"coordination": 3.2, "bond_A": 1.886, "bader_charge_e": 0.89}, "O": {"coordination": 4.0, "bond_A": 1.952, "bader_charge_e": -1.29}}}, "r²SCAN": {"a_A": 4.559}, "PBEsol": {"a_A": 4.554}, "LDA": {"a_A": 4.496}, "gap_eV": {"r²SCAN+rVV10": 1.13, "r²SCAN": 1.19, "PBEsol": 0.73, "LDA": 0.79, "HSE06": 2.43}, "last_filled_and_first_empty_levels'_shifts_from_the_wurtzite_phase_eV": {"HSE06": [-0.01, -0.08]}, "lowest_sites_found": [{"what": "anion vacancy", "bonded_sites": ["Li", "Zn", "Zn", "Zn"], "nearest_dopant_A": 2.0, "nearest_vacancy_A": 4.5}, {"what": "anion vacancy", "bonded_sites": ["Li", "Li", "Zn", "Zn"], "nearest_dopant_A": 2.0, "nearest_vacancy_A": 4.5}]}}, "r²SCAN+rVV10_structure_of_the_wurtzite_phase": {"cell_A": [[9.684, 0.0, 0.0], [0.0, 11.182, 0.0], [0.0, 0.0, 10.406]], "fractional_positions": {"Zn": "0.0028 0.9994 0.0012; 0.1702 0.2462 0.0017; 0.0008 0.1665 0.2481; 0.1669 0.4144 0.2536; 0.0092 0.0031 0.4956; 0.1724 0.2503 0.4948; 0.9975 0.1617 0.7487; 0.1309 0.3954 0.7623; 0.9989 0.5003 0.0060; 0.1644 0.7514 0.0077; 0.9963 0.6668 0.2488; 0.1703 0.9171 0.2547; 0.0024 0.4965 0.4988; 0.1684 0.7468 0.4946; 0.9998 0.6662 0.7562; 0.1677 0.9216 0.7449; 0.3338 0.9992 0.9974; 0.4993 0.2515 0.9964; 0.3353 0.1637 0.2515; 0.5027 0.4161 0.2466; 0.4922 0.2460 0.4990; 0.3396 0.1636 0.7443; 0.3374 0.4970 0.0010; 0.5035 0.7511 0.0079; 0.3376 0.6657 0.2503; 0.5007 0.9159 0.2498; 0.4611 0.7717 0.5057; 0.3328 0.7050 0.7672; 0.5026 0.9255 0.7488; 0.6662 0.0015 0.0004; 0.8337 0.2494 0.0002; 0.6658 0.1683 0.2487; 0.8294 0.4184 0.2488; 0.6651 0.0042 0.4986; 0.8362 0.2475 0.4981; 0.6653 0.1700 0.7471; 0.8285 0.4183 0.7520; 0.6638 0.4981 0.0022; 0.8325 0.7503 0.0055; 0.8330 0.9155 0.2464; 0.6585 0.4618 0.5132; 0.8678 0.7714 0.5123; 0.6656 0.6647 0.7521; 0.8322 0.9184 0.7549", "Li": "0.3319 0.0031 0.4983; 0.5275 0.4014 0.7621; 0.3330 0.4963 0.4603; 0.6666 0.6658 0.2153", "O": "0.0023 0.9993 0.1898; 0.1679 0.2491 0.1887; 0.0016 0.1679 0.4380; 0.1660 0.4165 0.4419; 0.9975 0.9974 0.6865; 0.1670 0.2459 0.6877; 0.0013 0.1664 0.9379; 0.1665 0.4167 0.9400; 0.0005 0.4989 0.1930; 0.1669 0.7485 0.1944; 0.9964 0.6639 0.4408; 0.1678 0.9122 0.4415; 0.9994 0.5014 0.6905; 0.1643 0.7478 0.6878; 0.0002 0.6664 0.9431; 0.1669 0.9140 0.9360; 0.3339 0.9984 0.1856; 0.4994 0.2487 0.1858; 0.3317 0.1633 0.4372; 0.4958 0.4135 0.4354; 0.3346 0.9972 0.6875; 0.5011 0.2520 0.6872; 0.3340 0.1652 0.9356; 0.4997 0.4172 0.9371; 0.3317 0.4989 0.1898; 0.5011 0.7497 0.1933; 0.3340 0.6613 0.4417; 0.5044 0.9195 0.4379; 0.5013 0.7511 0.6875; 0.3332 0.6668 0.9432; 0.5017 0.9147 0.9377; 0.6674 0.0015 0.1890; 0.8345 0.2505 0.1893; 0.6674 0.1699 0.4385; 0.8322 0.4176 0.4405; 0.6707 0.0019 0.6887; 0.8358 0.2525 0.6887; 0.6678 0.1670 0.9371; 0.8348 0.4170 0.9398; 0.6666 0.5006 0.1896; 0.8323 0.7498 0.1927; 0.8340 0.9213 0.4382; 0.6655 0.5019 0.6892; 0.8328 0.7499 0.6910; 0.6671 0.6668 0.9400; 0.8343 0.9166 0.9420"}}, "run_times": ["one phase's search with PET-MAD, and its r²SCAN+rVV10 relaxations in our DFT code, 6 runs (94 atoms): 647 to 1,853 s each on 4 vCPUs (AMD EPYC).", "one route's r²SCAN+rVV10 relaxations and elastic bands in our DFT code, with starts and steps from PET-MAD (94 atoms): 714 s on 4 vCPUs (AMD EPYC).", "r²SCAN+rVV10 single points in our DFT code, with a search for lower electronic states and Bader charges (94 atoms): 689 s on 8 vCPUs (AMD EPYC 9755).", "the phases, bands and saddle relaxed again in r²SCAN, in our DFT code, with steps from PET-MAD (94 atoms): 526 s on 8 vCPUs (AMD EPYC 9755).", "r²SCAN single points in our DFT code, with a search for lower electronic states (94 atoms): 195 s on 8 vCPUs (AMD EPYC 9755).", "the phases, bands and saddle relaxed again in PBEsol, in our DFT code, with steps from PET-MAD (94 atoms): 460 s on 8 vCPUs (AMD EPYC 9755).", "PBEsol single points in our DFT code, with a search for lower electronic states (94 atoms): 109 s on 8 vCPUs (AMD EPYC 9755).", "the phases, bands and saddle relaxed again in LDA, in our DFT code, with steps from PET-MAD (94 atoms): 447 s on 8 vCPUs (AMD EPYC 9755).", "LDA single points in our DFT code, with a search for lower electronic states (94 atoms): 88 s on 8 vCPUs (AMD EPYC 9755).", "HSE06 single points in our DFT code, with a search for lower electronic states (94 atoms): 39 s on one H100."]}